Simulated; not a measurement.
{"formula": "Ba2Mg16Ga", "space_group": "R3m", "property": "plasma frequency and Fermi velocity", "method": {"name": "r²SCAN", "program": "The DFT code and BoltzTraP2 26.3.1", "known_error": "In our tests on 28 metals, its plasma frequencies missed the measured ones by 13% in the median and were mostly too high, most of all in the magnets Fe and FeSn, at 1.7 and 2.6 times the measured."}, "notes": ["BoltzTraP2 interpolated the bands from 2891 irreducible k-points. The sums over the Fermi surface are at 300 K, without spin–orbit coupling. The plasma frequency is Drude's, unscreened. All electrons are taken to have one mean free path λ, which isn't calculated. Correlations that make electrons heavier are left out."], "structure": {"cell": {"a": 10.536, "c": 15.448}, "sites": [["Ba", "3a", 0, 0, 0], ["Ba", "3a", 0, 0, 0.3315], ["Mg", "3a", 0, 0, 0.5825], ["Mg", "9b", 0.1675, 0.8325, 0.1551], ["Mg", "9b", 0.1652, 0.8348, 0.8447], ["Mg", "9b", 0.1686, 0.8314, 0.5001], ["Mg", "18c", 0.0001, 0.2918, 0.6668], ["Ga", "3a", 0, 0, 0.77]], "relaxed_in": "r²SCAN", "starting_structure": "a calculated one from the Alexandria database"}, "values": {"plasma_frequency_eV": 2.83, "rms_fermi_velocity_1e5_m_per_s": 4.34, "resistivity_times_mean_free_path_1e-16_ohm_m2": 29.1, "lowest_plasma_frequency_eV": 2.74, "highest_plasma_frequency_eV": 3.01, "resistivity_times_mean_free_path_along_best_axis_1e-16_ohm_m2": 26.1, "resistivity_times_mean_free_path_along_worst_axis_1e-16_ohm_m2": 30.9}, "ground_state": {"method": "r²SCAN", "program": "dft", "energy_above_hull_meV_per_atom": 28, "magnetic_order": "none"}, "notes_on_the_results": {"notes": ["The plasma frequency is 2.74 eV in the ab plane and 3.01 along c, with a root mean square of 2.83. On their own k-mesh, these sums have 0.43 states per eV and atom at the Fermi level.", "The resistivity times λ is 30.9 × 10⁻¹⁶ Ω m² in the ab plane and 26.1 along c, with a harmonic mean of 29.1."]}, "run_times": {"this_property": ["r²SCAN single point with band energies, 12 runs (19 atoms, 108 k-points): from 14 s (bands at 26 k-points) to 3.5 min (bands at 1,445 k-points) on 16 vCPUs (AMD EPYC), summing to 18 min.", "BoltzTraP2, band interpolation and Boltzmann transport, 6 runs (19 atoms, 6 bands): from 3 s (26 irreducible k-points) to 55 s (2,891 irreducible k-points) on 4 vCPUs (AMD EPYC), summing to 76 s.", "Together these used 4.9 vCPU-hours."]}}